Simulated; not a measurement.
{"formula": "CaYGa4", "space_group": "P6/mmm", "property": "plasma frequency and Fermi velocity", "method": {"name": "r²SCAN", "program": "The DFT code and BoltzTraP2 26.3.1", "known_error": "In our tests on 28 metals, its plasma frequencies missed the measured ones by 13% in the median and were mostly too high, most of all in the magnets Fe and FeSn, at 1.7 and 2.6 times the measured."}, "notes": ["BoltzTraP2 interpolated the bands from 312 irreducible k-points. The sums over the Fermi surface are at 300 K, without spin–orbit coupling. The plasma frequency is Drude's, unscreened. All electrons are taken to have one mean free path λ, which isn't calculated. Correlations that make electrons heavier are left out."], "values": {"plasma_frequency_eV": 3.57, "rms_fermi_velocity_1e5_m_per_s": 6.66, "resistivity_times_mean_free_path_1e-16_ohm_m2": 27.0, "lowest_plasma_frequency_eV": 2.2, "highest_plasma_frequency_eV": 4.08, "resistivity_times_mean_free_path_along_best_axis_1e-16_ohm_m2": 21.0, "resistivity_times_mean_free_path_along_worst_axis_1e-16_ohm_m2": 62.2}, "structure": {"cell": {"a": 4.198, "c": 8.594}, "sites": [["Ca", "1a", 0, 0, 0], ["Y", "1b", 0, 0, 0.5], ["Ga", "4h", "1/3", "2/3", 0.2632]], "relaxed_in": "r²SCAN", "starting_structure": "a calculated one from the Open Quantum Materials Database"}, "ground_state": {"method": "r²SCAN", "program": "dft", "energy_above_hull_meV_per_atom": 8, "magnetic_order": "none"}, "notes_on_the_results": {"notes": ["The plasma frequency is 4.08 eV in the ab plane and 2.20 along c, with a root mean square of 3.57. On their own k-mesh, these sums have 0.24 states per eV and atom at the Fermi level.", "The resistivity times λ is 21.0 × 10⁻¹⁶ Ω m² in the ab plane and 62.2 along c, with a harmonic mean of 27.0.", "The remaining notes are on the crystal's structure and ground state.", "The crystal's relaxation began in space group P-6m2 with 6 atoms in the primitive cell, and ended within 0.03 Å of the higher symmetry of space group P6/mmm."]}, "run_times": {"this_property": ["r²SCAN single point with band energies, 2 runs (6 atoms, 500 k-points): 14 s (bands at 64 k-points) and 15 s (bands at 150 k-points) on 4 vCPUs (Intel Xeon).", "r²SCAN single point with band energies, 3 runs (6 atoms, 500 k-points): from 4 s (bands at 312 k-points) to 10 s (bands at 320 k-points) on 16 vCPUs, summing to 20 s.", "BoltzTraP2, band interpolation and Boltzmann transport, 3 runs (6 atoms, 6 bands): from 6 s (64 irreducible k-points) to 8 s (312 irreducible k-points) on 4 vCPUs (AMD EPYC), summing to 21 s.", "Together these used 8.7 vCPU-minutes."]}}